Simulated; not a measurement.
{"series": "The ions of MoBr2(CO)ₙ, in the gas", "what_changes": "the number of CO ligands, n", "about": "These values are gathered from the members' own records, and the series may have further members that aren't given here. A pair of members is compared in the methods that have both. The methods disagree on it if two put it in opposite orders, each by more than any stated margin, and it's otherwise too close to tell if one is within that margin. Signs are counted likewise. A percentage is null where the mean size is within the margin. Agreement between methods doesn't show that they're right.", "quantities": [{"quantity": "the vertical ionisation energy, in eV", "methods_and_checks": ["Single points in PySCF, in a triple-zeta basis with diffuse functions (quadruple zeta for CCSD(T)), on ωB97X-D3(BJ) structures, with a shared spin–orbit shift and, unless the value is vertical, zero-point energy. A member may never have been made. The check that follows covers only the members that are marked as within it. On 24 measured vertical ionisation energies of transition metals' compounds (d⁰ and d¹⁰ halides and oxides, metallocenes and two carbonyls), ωB97M-V is off by a mean of 0.22 eV (2.3%), which passes the limit of 5% that was set beforehand, as do its trends."], "members": [{"member": "MoBr2", "ωB97M-V": 8.71, "PBE0-D3(BJ)": 8.57, "r²SCAN-D4": 8.4, "B2GP-PLYP-D3(BJ)": 8.45, "CCSD(T)": 8.53}, {"member": "MoBr2(CO)", "ωB97M-V": 8.57, "PBE0-D3(BJ)": 8.45, "r²SCAN-D4": 8.29, "B2GP-PLYP-D3(BJ)": 8.32, "CCSD(T)": 8.38}, {"member": "MoBr2(CO)2", "ωB97M-V": 8.59, "PBE0-D3(BJ)": 8.55, "r²SCAN-D4": 8.45, "B2GP-PLYP-D3(BJ)": 8.39, "CCSD(T)": 8.44}, {"member": "MoBr2(CO)3", "note": "The methods disagree on the spin of MoBr2(CO)3: the triplet is lower in ωB97M-V, by up to 0.08 eV. The relaxed MoBr2(CO)3 is taken as the singlet in every method.", "ωB97M-V": 8.67, "PBE0-D3(BJ)": 8.63, "r²SCAN-D4": 8.56, "B2GP-PLYP-D3(BJ)": 8.66}, {"member": "MoBr2(CO)4", "ωB97M-V": 8.19, "PBE0-D3(BJ)": 8.16, "r²SCAN-D4": 8.09, "B2GP-PLYP-D3(BJ)": 7.97}], "agreement": {"margin": 0.05, "all methods": {"on_each_member's_sign": {"agree": 5, "disagree": 0}, "on_each_pair's_order": {"agree": 7, "disagree": 0, "too_close_to_tell": 3}}, "PBE0-D3(BJ) against ωB97M-V": {"on_each_member's_sign": {"agree": 5, "disagree": 0}, "on_each_pair's_order": {"agree": 7, "disagree": 0, "too_close_to_tell": 3}, "mean_difference": -0.074, "mean_absolute_difference_as_percent_of_the_mean_size": 0.9, "mean_absolute_difference_in_changes_between_members_as_percent_of_their_mean_size": 26.3}, "r²SCAN-D4 against ωB97M-V": {"on_each_member's_sign": {"agree": 5, "disagree": 0}, "on_each_pair's_order": {"agree": 7, "disagree": 0, "too_close_to_tell": 3}, "mean_difference": -0.188, "mean_absolute_difference_as_percent_of_the_mean_size": 2.2, "mean_absolute_difference_in_changes_between_members_as_percent_of_their_mean_size": 51.8}, "B2GP-PLYP-D3(BJ) against ωB97M-V": {"on_each_member's_sign": {"agree": 5, "disagree": 0}, "on_each_pair's_order": {"agree": 8, "disagree": 0, "too_close_to_tell": 2}, "mean_difference": -0.188, "mean_absolute_difference_as_percent_of_the_mean_size": 2.2, "mean_absolute_difference_in_changes_between_members_as_percent_of_their_mean_size": 48.2}, "CCSD(T) against ωB97M-V": {"on_each_member's_sign": {"agree": 3, "disagree": 0}, "on_each_pair's_order": {"agree": 2, "disagree": 0, "too_close_to_tell": 1}, "mean_difference": -0.173, "mean_absolute_difference_as_percent_of_the_mean_size": 2.0, "mean_absolute_difference_in_changes_between_members_as_percent_of_their_mean_size": 28.6}}}, {"quantity": "the adiabatic ionisation energy, in eV", "methods_and_checks": ["Single points in PySCF, in a triple-zeta basis with diffuse functions (quadruple zeta for CCSD(T)), on ωB97X-D3(BJ) structures, with a shared spin–orbit shift and, unless the value is vertical, zero-point energy. A member may never have been made. Each ion has the lowest form that any start reached. Other isomers weren't searched for, and may lie lower. The check that follows covers only the members that are marked as within it. On 23 measured adiabatic ionisation energies of transition metals' compounds (small oxides, carbonyls, Cp compounds and three monofluorides), ωB97M-V is off by a mean of 0.22 eV (2.9%), which passes the limit of 5% that was set beforehand, as do its trends."], "members": [{"member": "MoBr2", "ωB97M-V": 8.54, "PBE0-D3(BJ)": 8.42, "r²SCAN-D4": 8.3, "B2GP-PLYP-D3(BJ)": 8.31, "CCSD(T)": 8.42}, {"member": "MoBr2(CO)", "ωB97M-V": 8.12, "PBE0-D3(BJ)": 8.07, "r²SCAN-D4": 7.99, "B2GP-PLYP-D3(BJ)": 7.94, "CCSD(T)": 8.07}, {"member": "MoBr2(CO)2", "ωB97M-V": 8.25, "PBE0-D3(BJ)": 8.35, "r²SCAN-D4": 8.34, "B2GP-PLYP-D3(BJ)": 8.19, "CCSD(T)": 8.23}, {"member": "MoBr2(CO)3", "note": "The methods disagree on the spin of MoBr2(CO)3: the triplet is lower in ωB97M-V, by up to 0.08 eV. The relaxed MoBr2(CO)3 is taken as the singlet in every method.", "ωB97M-V": 8.01, "PBE0-D3(BJ)": 8.29, "r²SCAN-D4": 8.36, "B2GP-PLYP-D3(BJ)": 8.21}, {"member": "MoBr2(CO)4", "ωB97M-V": 7.99, "PBE0-D3(BJ)": 8.05, "r²SCAN-D4": 8.07, "B2GP-PLYP-D3(BJ)": 7.87}], "agreement": {"margin": 0.05, "all methods": {"on_each_member's_sign": {"agree": 5, "disagree": 0}, "on_each_pair's_order": {"agree": 4, "disagree": 3, "too_close_to_tell": 3}}, "PBE0-D3(BJ) against ωB97M-V": {"on_each_member's_sign": {"agree": 5, "disagree": 0}, "on_each_pair's_order": {"agree": 7, "disagree": 1, "too_close_to_tell": 2}, "mean_difference": 0.054, "mean_absolute_difference_as_percent_of_the_mean_size": 1.5, "mean_absolute_difference_in_changes_between_members_as_percent_of_their_mean_size": 70.9}, "r²SCAN-D4 against ωB97M-V": {"on_each_member's_sign": {"agree": 5, "disagree": 0}, "on_each_pair's_order": {"agree": 4, "disagree": 3, "too_close_to_tell": 3}, "mean_difference": 0.03, "mean_absolute_difference_as_percent_of_the_mean_size": 2.2, "mean_absolute_difference_in_changes_between_members_as_percent_of_their_mean_size": 104.5}, "B2GP-PLYP-D3(BJ) against ωB97M-V": {"on_each_member's_sign": {"agree": 5, "disagree": 0}, "on_each_pair's_order": {"agree": 7, "disagree": 1, "too_close_to_tell": 2}, "mean_difference": -0.078, "mean_absolute_difference_as_percent_of_the_mean_size": 1.9, "mean_absolute_difference_in_changes_between_members_as_percent_of_their_mean_size": 73.1}, "CCSD(T) against ωB97M-V": {"on_each_member's_sign": {"agree": 3, "disagree": 0}, "on_each_pair's_order": {"agree": 3, "disagree": 0}, "mean_difference": -0.0633, "mean_absolute_difference_as_percent_of_the_mean_size": 0.8, "mean_absolute_difference_in_changes_between_members_as_percent_of_their_mean_size": 23.8}}}, {"quantity": "the adiabatic electron affinity, in eV", "methods_and_checks": ["Single points in PySCF, in a triple-zeta basis with diffuse functions (quadruple zeta for CCSD(T)), on ωB97X-D3(BJ) structures, with a shared spin–orbit shift and, unless the value is vertical, zero-point energy. A member may never have been made. Each ion has the lowest form that any start reached. Other isomers weren't searched for, and may lie lower. The check that follows covers only the members that are marked as within it. On 36 measured adiabatic electron affinities of transition metals' compounds (mostly oxides and carbonyls, with only two halides), ωB97M-V is off by a mean of 0.20 eV (9.8%), which passes the limit of 12% that was set beforehand, as do its trends."], "members": [{"member": "MoBr2", "ωB97M-V": 2.59, "PBE0-D3(BJ)": 2.59, "r²SCAN-D4": 2.54, "B2GP-PLYP-D3(BJ)": 2.56, "CCSD(T)": 2.68}, {"member": "MoBr2(CO)", "ωB97M-V": 2.48, "PBE0-D3(BJ)": 2.53, "r²SCAN-D4": 2.58, "B2GP-PLYP-D3(BJ)": 2.54, "CCSD(T)": 2.64}, {"member": "MoBr2(CO)2", "ωB97M-V": 2.86, "PBE0-D3(BJ)": 2.91, "r²SCAN-D4": 2.91, "B2GP-PLYP-D3(BJ)": 3.12, "CCSD(T)": 3.06}, {"member": "MoBr2(CO)3", "note": "The methods disagree on the spin of MoBr2(CO)3: the triplet is lower in ωB97M-V, by up to 0.08 eV. The relaxed MoBr2(CO)3 is taken as the singlet in every method.", "ωB97M-V": 3.21, "PBE0-D3(BJ)": 3.3, "r²SCAN-D4": 3.36, "B2GP-PLYP-D3(BJ)": 3.33}, {"member": "MoBr2(CO)4", "ωB97M-V": 3.01, "PBE0-D3(BJ)": 3.26, "r²SCAN-D4": 3.38, "B2GP-PLYP-D3(BJ)": 3.39}], "agreement": {"margin": 0.05, "all methods": {"on_each_member's_sign": {"agree": 5, "disagree": 0}, "on_each_pair's_order": {"agree": 8, "disagree": 1, "too_close_to_tell": 1}}, "PBE0-D3(BJ) against ωB97M-V": {"on_each_member's_sign": {"agree": 5, "disagree": 0}, "on_each_pair's_order": {"agree": 9, "disagree": 0, "too_close_to_tell": 1}, "mean_difference": 0.088, "mean_absolute_difference_as_percent_of_the_mean_size": 3.1, "mean_absolute_difference_in_changes_between_members_as_percent_of_their_mean_size": 28.7}, "r²SCAN-D4 against ωB97M-V": {"on_each_member's_sign": {"agree": 5, "disagree": 0}, "on_each_pair's_order": {"agree": 8, "disagree": 0, "too_close_to_tell": 2}, "mean_difference": 0.124, "mean_absolute_difference_as_percent_of_the_mean_size": 5.1, "mean_absolute_difference_in_changes_between_members_as_percent_of_their_mean_size": 50.0}, "B2GP-PLYP-D3(BJ) against ωB97M-V": {"on_each_member's_sign": {"agree": 5, "disagree": 0}, "on_each_pair's_order": {"agree": 8, "disagree": 1, "too_close_to_tell": 1}, "mean_difference": 0.158, "mean_absolute_difference_as_percent_of_the_mean_size": 6.0, "mean_absolute_difference_in_changes_between_members_as_percent_of_their_mean_size": 54.3}, "CCSD(T) against ωB97M-V": {"on_each_member's_sign": {"agree": 3, "disagree": 0}, "on_each_pair's_order": {"agree": 2, "disagree": 0, "too_close_to_tell": 1}, "mean_difference": 0.15, "mean_absolute_difference_as_percent_of_the_mean_size": 5.7, "mean_absolute_difference_in_changes_between_members_as_percent_of_their_mean_size": 28.9}}}, {"quantity": "the peak of the total cross section for ionisation by electrons, in Å²", "methods_and_checks": ["The binary-encounter-Bethe (BEB) model, on PySCF's Hartree–Fock orbitals with its threshold moved to DFT's ionisation energy, or on G₀W₀'s levels from ωB97X-D3(BJ). Both have core potentials beyond Ne. On 1 measured peak cross section of a transition metal's compound, BEB on Hartree–Fock's levels is off by 0.30 Å² (2.0%), but that is too few to judge."], "members": [{"member": "MoBr2", "BEB on Hartree–Fock's levels": 12.8, "BEB on G₀W₀'s levels": 14.6}, {"member": "MoBr2(CO)", "BEB on Hartree–Fock's levels": 15.1, "BEB on G₀W₀'s levels": 17.2}, {"member": "MoBr2(CO)2", "BEB on Hartree–Fock's levels": 16.8, "BEB on G₀W₀'s levels": 19.7}, {"member": "MoBr2(CO)3", "note": "The methods disagree on the spin of MoBr2(CO)3: the triplet is lower in ωB97M-V, by up to 0.08 eV. The relaxed MoBr2(CO)3 is taken as the singlet in every method.", "BEB on Hartree–Fock's levels": 19.2, "BEB on G₀W₀'s levels": 22.4}, {"member": "MoBr2(CO)4", "BEB on Hartree–Fock's levels": 22.1, "BEB on G₀W₀'s levels": 25.9}], "agreement": {"BEB on G₀W₀'s levels against BEB on Hartree–Fock's levels": {"on_each_member's_sign": {"agree": 5, "disagree": 0}, "on_each_pair's_order": {"agree": 10, "disagree": 0}, "mean_difference": 2.76, "mean_absolute_difference_as_percent_of_the_mean_size": 16.0, "mean_absolute_difference_in_changes_between_members_as_percent_of_their_mean_size": 22.5}}}, {"quantity": "the mean static electronic polarisability, in Å³", "methods_and_checks": ["ωB97M-V without its VV10 term, in PySCF, with all electrons in x2c-TZVPPall and diffuse functions. The polarisability is the electronic part alone, from the dipole in small static fields. The check that follows covers only the members that are marked as within it. On 16 measured polarisabilities (of hydrides, halides, three metallocenes and OsO4), ωB97M-V is off by a mean of 0.31 Å³ (3.6%), which passes the limit of 6% that was set beforehand, as do its trends."], "members": [{"member": "MoBr2", "ωB97M-V": 13.2}, {"member": "MoBr2(CO)", "ωB97M-V": 15.4}, {"member": "MoBr2(CO)2", "ωB97M-V": 17.6}, {"member": "MoBr2(CO)3", "note": "The methods disagree on the spin of MoBr2(CO)3: the triplet is lower in ωB97M-V, by up to 0.08 eV. The relaxed MoBr2(CO)3 is taken as the singlet in every method.", "ωB97M-V": 20.1}, {"member": "MoBr2(CO)4", "ωB97M-V": 22.5}]}]}